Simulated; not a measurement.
{"formula": "Hf2IrIn", "space_group": "P4/mmm", "property": "electric field gradients and quadrupole couplings", "method": {"name": "r²SCAN", "program": "dft", "known_error": "These runs use the DFT code's usual PAW data, as the ground state did."}, "notes": ["The gradients are for atoms at rest. Vzz is the tensor's principal value of largest size. A coupling is the size of eQVzz/h, for the isotope's tabulated quadrupole moment Q (Stone, IAEA, INDC(NDS)-0833, 2021).", "Spin–orbit coupling is left out, which can move the gradients at and beside Hf, Ir and In. In our tests it moved some heavy elements' by next to nothing, and Bi's in Bi₂Se₃ by over half.", "The gradients are those of the magnetic state, whose order, uneven filling of the orbitals or slight distortion can give a site a gradient or an asymmetry that the structure's symmetry forbids. Where it makes a site's atoms differ, the largest is given. An NQR line leaves out the hyperfine field of that order, which would split it."], "caution": "Some of these results are doubtful; see the notes after them.", "values": {"sites": {"Hf": {"Vzz_1e21_V_per_m2": 4.01, "asymmetry": 0.0, "isotope": "177Hf", "quadrupole_coupling_size_MHz": 327, "highest_NQR_line_MHz": 70.1}, "Ir": {"Vzz_1e21_V_per_m2": -22.3, "asymmetry": 0.0, "Vzz_axis": "along c", "isotope": "191Ir", "quadrupole_coupling_size_MHz": 440, "highest_NQR_line_MHz": 220}, "In": {"Vzz_1e21_V_per_m2": -12.4, "asymmetry": 0.0, "isotope": "115In", "quadrupole_coupling_size_MHz": 231, "highest_NQR_line_MHz": 38.5}}}, "structure": {"cell": {"a": 3.047, "c": 8.336}, "sites": [["Hf", "2g", 0, 0, 0.2181], ["Ir", "1c", 0.5, 0.5, 0], ["In", "1d", 0.5, 0.5, 0.5]], "relaxed_in": "r²SCAN", "starting_structure": "a calculated one from the Alexandria database"}, "ground_state": {"method": "r²SCAN", "program": "dft", "energy_above_hull_meV_per_atom": 99, "magnetic_order": "antiferromagnetic"}, "notes_on_the_results": {"notes": ["By Löwdin's projections in the DFT code, Ir's d orbitals hold 7.89 electrons, and dxy + dx²−y² − (dxz + dyz)/2 − dz² is −0.02, with z along the axis of Vzz. These counts move charge from anions to cations, so they compare only between sites with like neighbours, and to about 0.03 electron. A positive imbalance makes Vzz more positive, but uneven p orbitals, which aren't counted, often outweigh it.", "The gradient at Ir is less sure than the known error says.", "At Hf and In, a coarser mesh of k-points may change the gradient by up to a quarter, or by 0.04 × 10²¹ V/m² where it is small.", "The remaining notes are on the crystal's structure and ground state.", "Only some starts reach its moments, and DFT often gives such a metal moments that the real one lacks, so this one's may not be real."]}, "run_times": {"this_property": ["r²SCAN single point with electric field gradients (8 atoms, 2,646 k-points, spin-polarised): 2.5 min on 16 vCPUs (Intel Xeon).", "r²SCAN single point with electric field gradients on a coarser k-mesh as a check (8 atoms, 1,350 k-points, spin-polarised): 71 s on 4 vCPUs (Intel Xeon).", "r²SCAN single point (8 atoms, 1,352 k-points, spin-polarised): 87 s on 16 vCPUs (AMD EPYC).", "Together these used 69 vCPU-minutes."]}}